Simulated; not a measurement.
{"formula": "Ag2CdSiTeSe3", "space_group": "Cm", "property": "lattice thermal conductivity", "of": {"temperature_K": 600}, "method": {"name": "the phonons' Boltzmann equation with three-phonon, four-phonon and isotope scattering, and wave-like tunnelling between branches, on forces from r²SCAN+rVV10", "program": "The DFT code, phono3py 4.13 and FourPhonon 1.3, with our own scripts for the force constants", "known_error": "In our tests near 300 K, some in PBEsol, crystals that were too anharmonic for this method or had imaginary modes came out at 0.3 to 4 times the measured value."}, "notes": ["Te and Se are ordered here on sites with like surroundings, over which a real sample may mix them at random. The conductivity is the ordered model's. Scattering by disorder is left out, so the disordered alloy's may be several times lower, above all where it mixes unlike masses.", "An element's sites are numbered in the order in which the structure lists them.", "Wavevectors q are in the reciprocal axes of the conventional cell.", "The values leave out spin–orbit coupling.", "The remaining notes are on the crystal's structure and ground state.", "r²SCAN+rVV10 puts Cu's and Ag's filled d levels too high, so such a compound's gap is typically 0.6 to 1.1 eV too narrow, and can close."], "caution": "Some of these results are doubtful; see the notes after them.", "structure": {"cell": {"a": 8.453, "b": 8.272, "c": 7.328, "beta": 124.04}, "sites": [["Ag", "4b", 0, 0.2284, 0], ["Cd", "2a", 0.4725, 0, 0.4823], ["Si", "2a", 0.965, 0, 0.4795], ["Te", "2a", 0.3234, 0, 0.7419], ["Se", "2a", 0.8543, 0, 0.7006], ["Se", "4b", 0.3675, 0.2787, 0.2518]], "relaxed_in": "r²SCAN+rVV10", "starting_structure": "a calculated one from the Open Quantum Materials Database"}, "values": {"conductivity_W_per_m_K": null}, "ground_state": {"method": "r²SCAN+rVV10", "program": "dft", "energy_above_hull_meV_per_atom": 62, "magnetic_order": "none"}, "notes_on_the_results": {"notes": ["The conductivity isn't settled, since in displacements as large as thermal motion's at 600 K the cubic forces are 31.7% of the harmonic ones, and we trust force constants of the lattice at rest only up to 30%. The fitted force constants give no imaginary phonon.", "Its phonons' widths are on average 29.1% of their frequencies, counting none as over 100%, where we trust this perturbation theory only up to 8%. Without four-phonon scattering, whose calculated rates are unsure once they are so high, the mean width would be 15.3%. The solution itself came to 0.32 W/(m K), as a mean over directions. That and the figures below may be far off, and count as no values. In our tests, crystals that were too anharmonic mostly came out at 0.4 to 0.9 times their measured conductivities, but CuI at 4 times. The force constants were fitted to the forces in 178 randomly displaced supercells, with Born charges found by perturbation theory with r²SCAN.", "By direction, the solution came to 0.32 W/(m K) along a, 0.33 along b and 0.30 along c.", "The heat capacity is 1.54 MJ/(m³ K). In displacements as large as classical thermal motion's, the cubic forces are 32% of the harmonic ones. The strongest bonds set that figure, which says little of a loosely held atom. Over all the modes, most of which carry little heat, the phonons' widths are on average 29.1% of their frequencies, and would be 15.3% without four-phonon scattering. Four-phonon collisions make 45% of the scattering of those that carry the heat.", "Half of the heat is carried by phonons below 39 cm⁻¹, and nine tenths below 116, in a spectrum that reaches 418 and whose widest gap runs from 206 to 354. Half is carried by free paths of over 0.74 nm, in modes that hold 2.3% of the heat capacity. Half is carried by phonons that are faster than 1.2 km/s, and half by those that live longer than 0.58 ps. These medians follow whichever modes still carry the heat, so more scattering can raise them.", "By frequency, in steps of 20 cm⁻¹ from zero, the shares of the heat are 28, 23, 13, 17, 9, 1, 2, 1 and 2%, with 5% above 180. By branch, counted from the lowest at each wavevector, the first 6 carry 10, 22, 11, 3, 5 and 9%, and the other 18 together 41%.", "These are the 8 modes with the largest shares of the heat on this mesh of 1,458 wavevectors, each with its number of equivalent wavevectors, its frequency, speed and lifetime, and their joint share: branch 2 at q = (1/9, 0, 0), ×2, 8 cm⁻¹, 1.5 km/s, 17 ps, 2.9%; branch 3 at q = (0, 0, 1/9), ×2, 19 cm⁻¹, 2.8 km/s, 2.9 ps, 1.7%; branch 2 at q = (1/9, 1/9, 0), ×4, 12 cm⁻¹, 1.5 km/s, 6.2 ps, 1.6%; branch 2 at q = (1/9, 0, −1/9), ×2, 7 cm⁻¹, 1.3 km/s, 12 ps, 1.6%; branch 2 at q = (1/9, 1/9, −1/9), ×4, 12 cm⁻¹, 1.5 km/s, 5.0 ps, 1.4%; branch 1 at q = (0, 1/9, 0), ×2, 5 cm⁻¹, 1.1 km/s, 18 ps, 1.4%; branch 3 at q = (1/9, 0, 0), ×2, 20 cm⁻¹, 3.5 km/s, 1.4 ps, 1.2%; branch 2 at q = (2/9, 1/9, −1/9), ×4, 17 cm⁻¹, 1.7 km/s, 4.2 ps, 1.1%. The modes nearest Γ also stand for the longer waves that the mesh misses, so their shares, and those of the lowest frequencies, depend on the mesh. The four-phonon rates are sampled at random, so the lifetime and share of a mode that is scattered mostly that way can be far off.", "It would be 26% higher without four-phonon scattering, the same with one isotope of each element, and the same by relaxation times, which treat every collision as resisting the flow. Tunnelling between modes gives 78% of it, or 0.25 W/(m K), which is left out of the shares of the heat above. Our own correction for the longest sound waves, which phono3py's mesh samples poorly, gives 2% of the conductivity. In grains of 100 nm, whose walls scatter every phonon, it is 0.31 W/(m K), or 97% as much. Of the heat in those grains, tunnelling aside, half is carried below 41 cm⁻¹ and nine tenths below 118, and the lowest three branches carry 42%. With the bulk crystal's tunnelling, the conductivity within such a grain is 0.32 W/(m K) along a, 0.33 along b and 0.30 along c. Tunnelling isn't calculated again for the mean values without four-phonon scattering, with one isotope of each element and in grains, but is held at 0.25 W/(m K).", "By the fitted force constants, the lowest optical mode at Γ is 22 cm⁻¹, moving the atoms mostly along b, with 35% of its kinetic energy on Cd, 32% on Ag and 25% on Se (23% on Se2); and the lowest mode of the waves that double the cell, at q = (1/2, 1/2, 1/2), is 13 cm⁻¹, with 53% of its kinetic energy on Ag, 17% on Te, 16% on Se (11% on Se2) and 13% on Cd. Under 40 cm⁻¹ the fit can be off by tens of cm⁻¹, and can hide a weak instability.", "At 600 K its phonons are strongly damped. Heat then also shifts their frequencies, which is left out, and can change the value by a third or more.", "A separate calculation of its harmonic spectrum, by frozen waves, found no imaginary mode at its own wavevectors."]}, "run_times": {"this_property": ["Drawing of randomly displaced supercells: 1 s on 4 vCPUs (AMD EPYC).", "r²SCAN+rVV10 single point, 138 runs: from 11 s (32 atoms, 9 k-points) to 34 s (40 atoms, 16 k-points) on 16 vCPUs (AMD EPYC), summing to 39 min.", "r²SCAN+rVV10 single point, 44 runs (24 atoms): from 28 s (9 k-points) to 45 s (12 k-points) on 4 vCPUs (AMD EPYC), summing to 26 min.", "r²SCAN DFPT permittivity and Born charges with their ground state (8 atoms, 180 k-points, further k-points of its own for the field's response): 2.5 min on 16 vCPUs (AMD EPYC).", "phono3py and FourPhonon, phonon Boltzmann transport with three-phonon scattering and randomly sampled four-phonon processes, after a fit of force constants to given forces (8 atoms, 1,458 three-phonon q-points): 6.0 min on 16 vCPUs (Intel Xeon).", "Together these used 14 vCPU-hours."]}}